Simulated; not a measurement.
{"formula": "Cd2(AsO4)F", "space_group": "C2/c", "property": "relaxed structure and formation energy", "method": {"name": "r²SCAN", "program": "dft", "known_error": "On oxides and halides in our tests, it missed measured formation enthalpies by 0.07 eV per atom and volumes by 1% on average. Its competing phases and elements may have used any of our builds. Put on one zero, their energies agreed within 0.13 meV per atom in nine of ten, but about one magnetic run in fifty ended in another state."}, "notes": ["A learned potential took the relaxation's first steps, and DFT finished it. No distortion of lower symmetry was looked for, except any that an order of spins or orbitals brings, so the crystal may be unstable against one.", "The hull is built from a list of measured and predicted phases of these elements, in the same method. Most of those were relaxed by a learned potential and then loosely by DFT, which in a few left the potential's cell as it was.", "A label such as Cd1 counts that element's sites, in the structure's order.", "Our list of phases has no other structure of this formula, so none was compared.", "The gap in r²SCAN is typically 20 to 30% too narrow, by our tests."], "structure": {"cell": {"a": 14.292, "b": 6.872, "c": 10.762, "beta": 120.62}, "sites": [["Cd", "8f", 0.0513, 0.2413, 0.4893], ["Cd", "8f", 0.153, 0.395, 0.8478], ["As", "8f", 0.1771, 0.0929, 0.3073], ["O", "8f", 0.0824, 0.0332, 0.1365], ["O", "8f", 0.1305, 0.2872, 0.3565], ["O", "8f", 0.1937, 0.0879, 0.9228], ["O", "8f", 0.2049, 0.3508, 0.6846], ["F", "8f", 0.0114, 0.4156, 0.8894]], "relaxed_in": "r²SCAN", "before_relaxation": {"source": "a measured one from the Crystallography Open Database", "space_group": "C2/c", "cell": {"a": 14.195, "b": 6.847, "c": 10.694, "beta": 120.4}, "sites": [["Cd", "8f", 0.0522, 0.2389, 0.49], ["Cd", "8f", 0.1538, 0.3944, 0.8488], ["As", "8f", 0.1772, 0.094, 0.307], ["O", "8f", 0.0825, 0.0343, 0.1361], ["O", "8f", 0.13, 0.2884, 0.3564], ["O", "8f", 0.1938, 0.0867, 0.9215], ["O", "8f", 0.2046, 0.3509, 0.6848], ["F", "8f", 0.0119, 0.4104, 0.8904]]}}, "values": {"formation_energy_eV_per_atom": -1.665, "energy_above_hull_meV_per_atom": 0, "cohesive_energy_eV_per_atom": 3.82, "band_gap_eV": 2.52, "gap_is_direct": false, "least_direct_gap_eV": 2.72, "density_g_per_cm3": 5.59, "volume_Å3_per_atom": 14.21, "magnetic_order": "none", "dimensions_of_bonding": 3, "is_polar": false, "nearest_neighbours_Å": {"As–O": 1.69, "Cd–O": 2.21, "Cd–F": 2.27}, "neighbours": {"Cd1 and Cd2": "4 O at 2.21 to 2.36 Å and 2 F at 2.27 to 2.53 Å", "As": "4 O at 1.69 Å [AsO₄ tetrahedron]", "O1, O2, O3 and O4": "1 As at 1.69 Å and 2 Cd at 2.21 to 2.36 Å", "F": "4 Cd at 2.27 to 2.53 Å"}, "shortest_distances_of_other_pairs_Å": {"Cd–Cd": 3.52}, "lowest_mixture_of_other_formulas": [{"formula": "Cd3(AsO4)2", "space_group": "P2_1/c", "share_of_atoms": 0.812, "formation_energy_eV_per_atom": -1.429, "structure_is_from": "the Materials Project"}, {"formula": "CdF2", "space_group": "Fm-3m", "share_of_atoms": 0.188, "formation_energy_eV_per_atom": -2.495, "structure_is_from": "the Materials Project"}], "energy_above_that_mixture_meV_per_atom": -36}, "measured": ["Measured at an unlisted temperature: a = 14.195 Å, b = 6.847 Å, c = 10.694 Å and β = 120.40° (Engel, Journal of the Less-Common Metals 154, 367, 1989; COD 1529907). The relaxed volume is 1.5% larger. In the measured cell, the relaxed fractional coordinates put every atom within 0.04 Å of its measured place.", "Measured: volume 14.01 Å³/atom (diffraction)."], "notes_on_the_results": {"notes": ["Through its 4 O and 2 F, each Cd shares edges with 4 Cd, and corners with 2 Cd (Cd–F–Cd 113 to 137°) and 4 As. Through its 4 O, As shares corners with 8 Cd.", "The formation energy is relative to hcp Cd, black As (not its usual form), O₂ molecules and F₂ molecules.", "The relaxed crystal is itself among the listed phases, one from the Materials Project, and the Materials Project or the COD lists a sample in its space group.", "No moments survive from a start with parallel spins.", "The band gap is indirect, from the zone-boundary point k = (0.5, 0.5, 0) to Γ. The least direct gap lies at Γ. Here k is in the reciprocal axes of the conventional cell."]}, "run_times": {"relaxation_and_ground_state": ["The learned potential PET-MAD, first guess at the structure, which DFT may not use (32 atoms): 26 s on 4 vCPUs (Intel Xeon).", "r²SCAN single point, 2 runs (32 atoms): 15 s (30 k-points, spin-polarised) and 19 s (100 k-points) on 16 vCPUs (AMD EPYC).", "r²SCAN relaxation (32 atoms, 30 k-points, 5 steps): 15 s on 16 vCPUs (AMD EPYC).", "r²SCAN single point with band energies, 3 runs (32 atoms, 30 k-points): from 11 s (bands at 15 k-points) to 20 s (bands at 66 k-points) on 16 vCPUs (AMD EPYC), summing to 45 s.", "Together these used 27 vCPU-minutes."]}}